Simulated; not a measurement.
{"material": "A free film of hexagonal (P-3m1) La2O3 with (0001) faces, 4 layers of cations thick, in a 2×2 cell, at its crystal's own lattice, with 3 × (NH3 taken up) on each face of the cell", "series": ["A free film of hexagonal (P-3m1) La2O3 with (0001) faces, 4 layers of cations thick, in a 2×2 cell, at its crystal's own lattice, with both faces ended alike. What changes is the ending.", "A free film of hexagonal (P-3m1) La2O3 with (0001) faces, 4 layers of cations thick, in a 2×2 cell, at its crystal's own lattice, with n × (NH3 taken up) on each face of the cell. What changes is the number n."], "method": "Plane-wave PAW DFT in VASP 6.6.1, with static nuclei and a 600 eV cutoff, on a neutral periodic film of La16O24H18N6 with 14 Å of vacuum and a dipole correction. It was cut from the crystal's r²SCAN+rVV10 structure (indexed on a cell of 3.927, 3.927 and 6.079 Å at 90.0°, 90.0° and 120.0°), with a face of 7.855 × 7.855 Å at 60.0°. Energies are on a 1×2 k-mesh that is shifted off Γ. Levels are on a 2×2 one with Γ, which can miss a band's edge, and so are HSE06's energies, as differences from r²SCAN+rVV10's. One-shot HSE06 is HSE06's energy and levels on r²SCAN+rVV10's orbitals, without self-consistency. There is no vibrational energy, substrate or electrode. The learned potential PET-MAD, with an electrostatic term of ours, relaxed 906 arrangements of a face on 1 cut of the crystal, with the inside held, and then 48 whole films. With its steps, r²SCAN+rVV10 relaxed 3 structures, and this is the lowest that keeps the phase. The others ended +0.01 and +0.01 eV from it. No larger cell was searched, and no other phase unless the film fell into it. Its cations were cut only as they can be in the face's smallest cell. Every atom was free, with no symmetry. The other functionals' values are single points on that structure and on its crystal's. By our own marks, a film keeps its phase if at most a twentieth of its middle layers' bonds break, as few are new, and as vectors they lie within 0.35 Å of the crystal's on average. A bond that moves by over 1.2 Å counts as broken.", "known_errors": ["r²SCAN+rVV10's adsorption energies of water, with no vibrations, against 10 heats measured on oxides' powders: 39% off on average (our mark is 25%), and 10 are too large in size; the changes between them are 59% off (mark 50%), and 26 of 33 go the right way. This missed our marks.", "r²SCAN+rVV10's adsorption energies of water and ammonia, with no vibrations, against 6 from thermal desorption off single faces of TiO2 and MgO: 24% off on average (our mark is 25%), and 5 are too large in size; the changes between them are 40% off (mark 50%), and 6 of 6 go the right way. This met our marks.", "r²SCAN+rVV10's surface energies with water, against 7 measured on powders: 62% off on average (our mark is 25%), and 0 are too large in size; the changes between them are 92% off (mark 50%), and 13 of 17 go the right way. This missed our marks.", "The crystals' ionisation energies in HSE06, one-shot or self-consistent, against 9 from photoemission on oxides and GaN: 7% off on average (our mark is 10%), and 3 are too large in size; the changes between them are 71% off (mark 50%), and 24 of 27 go the right way. This missed our marks.", "A search with twice the effort, from another seed, found a lower form, by over 0.02 J/m², in 3 of 34 films with an ending or moved ions that keep their phase. The largest gain was 0.09 J/m², or 8% of their mean surface energy.", "The records give the forms so found, but a film with no such start may have missed as much.", "With hydrogen on the faces, the levels depend on which of several nearly tied arrangements is lowest. In 33 of our first 94 watered films with several forms, those within 0.1 eV of each other differed by over 0.5 eV in the vacuum's step, and by up to 1.9 eV, or 30% of an ionisation energy.", "In PBEsol, Quantum ESPRESSO's energies for each area differ from VASP's by 1.1% on average, in 82 of our bare films.", "On average over the 28 of our bare La2O3 films that had both, one-shot HSE06 differs from self-consistent HSE06 by 0.1% in the energy for each area, +0.13 eV (+2.4%) in the ionisation energy and +0.15 eV (+3.5%) in the gap."], "doubts": ["Some of these results are doubtful; see the notes after them."], "thickness_at_the_crystal's_density_nm": 1.22, "r²SCAN+rVV10_phase": "Of the 80 bonds that its middle has as cut, it has broken 0, and it has made 0 new. As vectors they lie 0.17 Å from the crystal's. The coordination there is 6.0. So it keeps its phase.", "energies": {"about": "The film's energy over that of its crystal and the gases, for the area of its two faces, so it's their mean. The cell takes up 6 NH3, as free molecules at 0 K.", "surface_energy_J_per_m2": {"r²SCAN+rVV10": 0.405, "r²SCAN": 0.34, "PBEsol": 0.309, "LDA": 0.233, "one-shot HSE06": 0.367, "spread_as_percent_of_the_main_value": 42}, "the_compound's_usual_phase": "hexagonal (P-3m1)", "the_film's_energy_over_that_phase's_crystal_and_the_gases_meV_per_cation": {"r²SCAN+rVV10": 168.7, "r²SCAN": 141.9, "PBEsol": 128.9, "LDA": 97.1, "one-shot HSE06": 152.9}, "coverage": "5.61 × (NH3 taken up) per nm²", "energy_of_the_change_from_the_bare_film_eV": {"for": "each (NH3 taken up)", "r²SCAN+rVV10": -0.632, "r²SCAN": -0.501, "PBEsol": -0.539, "LDA": -0.815, "one-shot HSE06": -0.395, "methods_agree_on_the_sign": "yes"}}, "r²SCAN+rVV10_stress": {"about": "The film's stress beyond its crystal's, as the mean of its two faces. It's positive where a face would shrink, and x is along the cell's first axis.", "surface_stress_N_per_m": {"xx": 1.71, "yy": 1.71, "xy": 0.0}}, "levels_eV": {"the_top's_vacuum_over_the_bottom's": {"r²SCAN+rVV10": -0.01, "r²SCAN": -0.01, "PBEsol": -0.01, "LDA": -0.01}, "about_the_edges": "Against the vacuum beside each face. The film's own edges are its last filled and first empty levels, wherever in the film they lie. The crystal's edges are those of the bulk, placed by the mean potential at the middle layers' cations, so they leave out surface states and confinement.", "the_film's_own_edges": {"r²SCAN+rVV10": {"top": {"ionisation_energy": 3.99, "electron_affinity": 0.51}, "bottom": {"ionisation_energy": 4.0, "electron_affinity": 0.52}, "gap": 3.48}, "one-shot HSE06": {"top": {"ionisation_energy": 4.7, "electron_affinity": 0.62}, "bottom": {"ionisation_energy": 4.71, "electron_affinity": 0.63}, "gap": 4.08}}, "the_crystal's_edges": {"r²SCAN+rVV10": {"top": {"ionisation_energy": 3.87, "electron_affinity": -0.39}, "bottom": {"ionisation_energy": 3.88, "electron_affinity": -0.38}, "gap": 4.25}, "one-shot HSE06": {"top": {"ionisation_energy": 4.58, "electron_affinity": -0.91}, "bottom": {"ionisation_energy": 4.59, "electron_affinity": -0.9}, "gap": 5.5}}, "change_in_the_crystal's_ionisation_energy_from_the_bare_film_as_the_faces'_mean": {"r²SCAN+rVV10": -1.8, "one-shot HSE06": -1.81, "methods_agree_on_the_sign": "yes"}}, "r²SCAN+rVV10_structure": {"about": "Coordinations are Hoppe's effective ones, with their weighted bond lengths. An anion's charge is Bader's, with its hydrogens'. A face's anions are those down to 1.2 Å under its outer layer of cations.", "space_group_within_0.05_A": "P321", "its_cut_leaves_two_like_faces": true, "the_crystal": {"coordination": 6.0, "bond_A": 2.45, "bader_charge_e": 2.08, "anions": ["8 O on 4 cations at 2.38 Å, -1.36 e", "4 O on 6 cations at 2.71 Å, -1.43 e"]}, "layers_of_cations_from_the_top": {"coordination": [5.3, 6.0, 6.0, 5.3], "bond_A": [2.449, 2.446, 2.446, 2.449], "bader_charge_e": [2.08, 2.08, 2.08, 2.08]}, "spacings_between_them_A": [2.98, 3.106, 2.979], "their_changes_from_the_crystal's_percent": [-0.1, 0.3, -0.1], "each_face's_anions_and_any_foreign_ones_inside": {"top": ["3 NH3 on 1 cation at 2.85 Å, -0.01 e", "3 O on 3 cations at 2.37 Å, -1.37 e", "1 O on 4 cations at 2.48 Å, -1.36 e"], "bottom": ["3 NH3 on 1 cation at 2.85 Å, -0.01 e", "3 O on 3 cations at 2.37 Å, -1.37 e", "1 O on 4 cations at 2.48 Å, -1.36 e"]}, "cell_A": [[7.855, 0.0, 0.0], [3.927, 6.803, 0.0], [0.0, 0.0, 30.4]], "fractional_positions": {"H": "0.6388 0.2333 0.7695; 0.2347 0.1276 0.7694; 0.1285 0.6381 0.7694; 0.1239 0.4661 0.7392; 0.4669 0.4097 0.7392; 0.4109 0.1231 0.7391; 0.3271 0.9722 0.7275; 0.9730 0.7007 0.7275; 0.7015 0.3258 0.7275; 0.2987 0.0269 0.2724; 0.6739 0.2987 0.2724; 0.0272 0.6740 0.2724; 0.5900 0.5334 0.2608; 0.5334 0.8763 0.2608; 0.8764 0.5901 0.2607; 0.8712 0.7671 0.2306; 0.3617 0.8713 0.2306; 0.7664 0.3618 0.2305", "N": "0.6019 0.2864 0.7384; 0.2877 0.1112 0.7384; 0.1120 0.6011 0.7384; 0.3984 0.8879 0.2616; 0.7133 0.3984 0.2616; 0.8881 0.7134 0.2615", "O": "0.8364 0.3327 0.6738; 0.3334 0.8303 0.6738; 0.8311 0.8357 0.6737; 0.3336 0.3329 0.6513; 0.0003 0.9997 0.6052; 0.9663 0.5153 0.5983; 0.5159 0.5179 0.5983; 0.5185 0.9657 0.5983; 0.1674 0.6653 0.5320; 0.6658 0.1668 0.5320; 0.1672 0.1669 0.5320; 0.6668 0.6663 0.5235; 0.3335 0.3330 0.4764; 0.8329 0.8325 0.4679; 0.3346 0.8324 0.4679; 0.8330 0.3340 0.4679; 0.4845 0.0337 0.4017; 0.4817 0.4841 0.4017; 0.0341 0.4814 0.4016; 0.0001 0.9996 0.3948; 0.6668 0.6663 0.3487; 0.1639 0.1689 0.3262; 0.6671 0.1636 0.3262; 0.1692 0.6667 0.3262", "La": "0.1586 0.1642 0.6494; 0.6773 0.1579 0.6493; 0.1649 0.6767 0.6493; 0.6669 0.6663 0.6484; 0.3336 0.3330 0.5554; 0.3430 0.8285 0.5496; 0.8291 0.8280 0.5496; 0.8286 0.3423 0.5496; 0.1713 0.6570 0.4504; 0.6573 0.1712 0.4503; 0.1716 0.1709 0.4503; 0.6668 0.6663 0.4446; 0.3335 0.3330 0.3516; 0.3231 0.8350 0.3507; 0.8355 0.8414 0.3507; 0.8419 0.3226 0.3507"}}, "notes_on_the_results": {"doubts": ["The first empty level of the film lies so near the vacuum's that it may be a state of the vacuum."]}, "run_times": ["a crystal's r²SCAN+rVV10 relaxation in VASP, with steps from PET-MAD (5 atoms): 461 s on 8 vCPUs (AMD EPYC).", "a search of the faces with the learned potential PET-MAD, 5 runs (10 to 64 atoms): 46 to 909 s each on 16 vCPUs (AMD EPYC, Intel Xeon).", "a film's r²SCAN+rVV10 relaxation in VASP, with steps from PET-MAD (10 atoms): 362 s on 8 vCPUs (AMD EPYC).", "a film's r²SCAN+rVV10 relaxation in VASP, with steps from PET-MAD, 4 runs (64 atoms): 697 to 2,395 s each on 16 vCPUs (AMD EPYC, Intel Xeon).", "relaxations with the learned potential PET-MAD (64 atoms): 57 s on 8 vCPUs (AMD EPYC).", "a film's single points in VASP, in r²SCAN+rVV10, r²SCAN, PBEsol and the LDA, with Bader's charges by critic2 (64 atoms): 1,275 s on 16 vCPUs (AMD EPYC).", "a film's one-shot HSE06 single point in VASP, after one in r²SCAN+rVV10 (64 atoms): 1,603 s on 32 vCPUs (AMD EPYC).", "a crystal's single points in VASP, in r²SCAN+rVV10, r²SCAN, PBEsol and the LDA, with Bader's charges by critic2, 3 runs (5 to 20 atoms): 153 to 705 s each on 8 vCPUs (AMD EPYC).", "a crystal's one-shot HSE06 single point in VASP, after one in r²SCAN+rVV10 (20 atoms): 252 s on 16 vCPUs (AMD EPYC).", "a crystal's one-shot HSE06 single point in VASP, after one in r²SCAN+rVV10, 2 runs (5 atoms): 136 to 155 s each on 8 vCPUs (AMD EPYC).", "a film's single points in VASP, in r²SCAN+rVV10, r²SCAN, PBEsol and the LDA, with Bader's charges by critic2 (10 atoms): 293 s on 8 vCPUs (AMD EPYC).", "a film's one-shot HSE06 single point in VASP, after one in r²SCAN+rVV10 (10 atoms): 175 s on 8 vCPUs (AMD EPYC).", "a film's HSE06 single point in VASP, after one in r²SCAN+rVV10 (10 atoms): 1,427 s on 16 vCPUs (AMD EPYC).", "a crystal's HSE06 single point in VASP, after one in r²SCAN+rVV10 (5 atoms): 2,116 s on 16 vCPUs (AMD EPYC).", "a molecule's r²SCAN+rVV10 relaxation in VASP, and its single points in the other functionals (4 atoms): 344 s on 16 vCPUs (Intel Xeon)."]}